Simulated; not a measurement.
{"formula": "Ca2Ge", "space_group": "Pnma", "property": "point defect", "of": {"defect": "N on Ge's site"}, "method": {"name": "HSE06 supercell at one k-point, with the atoms held where r²SCAN left them after a search in PBEsol, and corrected for its size", "program": "VASP 6.6.1, with our DFT code for the band gap and the permittivities, our DFT code for the step to the valence-band top, and pydefect 0.10.1 for the correction", "known_error": "Twenty donors' levels were 0.13 eV from measured ones on average, but the eight deeper than 0.1 eV were 0.3 off and the worst 1.2. Any check of this hybrid's levels against measurement, here or in the notes, used r²SCAN's step from the supercell's highest filled level to the valence-band top. None was repeated with the hybrid's own step, which is used here. That step is calculated in our DFT code, and is taken to be the same in VASP."}, "notes": ["Charges from +1 to −3 were calculated, in a supercell of 48 atoms whose images lie 11.8 Å apart. There, at one mean-value k-point, away from Γ, VASP relaxed 20 defect structures with PBEsol, and then, with r²SCAN, the best at each charge that the defect held. A relaxation stops, often at its first step in the second functional, once it is predicted to gain under 4 meV more in the first or 8 meV in the second, and that gain is counted. One that runs out of steps may have up to 50 meV left. The size correction (after Kumagai and Oba) uses a static permittivity of 23 to 27 by axis.", "Only the nearest neighbours are listed, so longer bonds may be left out."], "caution": "Some of these results are doubtful; see the notes after them.", "values": {"host_band_gap_eV": 0.74, "stable_charges": [1, 0], "transition_levels": [{"charges": "+1/0", "above_valence_band_eV": 0.5, "below_conduction_band_eV": 0.24}]}, "structure": {"cell": {"a": 7.654, "b": 4.832, "c": 9.015}, "sites": [["Ca", "4c", 0.0188, 0.25, 0.1768], ["Ca", "4c", 0.1531, 0.25, 0.5757], ["Ge", "4c", 0.2536, 0.25, 0.8966]], "relaxed_in": "r²SCAN", "starting_structure": "a calculated one from the Materials Project"}, "ground_state": {"method": "r²SCAN", "program": "our DFT code", "energy_above_hull_meV_per_atom": 0, "magnetic_order": "none"}, "notes_on_the_results": {"notes": ["VASP then ran HSE06 on four of the defect's structures and on the perfect cell, with the atoms held. Those are the states that were stable in r²SCAN or might become so, and the hybrid hasn't tested any other charge. The valence-band top is the perfect cell's highest level, moved by HSE06's own step from its k-point to the true top, and the gap of 0.7 eV is HSE06's by our DFT code. The step from the perfect cell's highest filled level to the valence-band top is 0.17 eV, by two HSE06 runs in our DFT code on r²SCAN's structures: the perfect supercell at its one k-point, and the crystal's own cell on a k-mesh. Having only one k-point shifts that level, usually downwards through the exact exchange, and counting the step from it cancels that error.", "As the Fermi level rises through the gap, the defect's charge goes from +1 to 0. (+1/0) lies 0.50 eV above the valence-band top and 0.24 eV below the conduction-band bottom. No negative state was found to be stable in the gap (though the crossing (0/−1) lies only 0.12 eV inside the conduction band).", "Counting from the valence-band top, the study from r²SCAN's energies, in the same gap, has (+1/0) at 0.44 eV.", "At a charge of +1, it has 5 Ca at 2.31 to 2.39 Å, where Ge had 9 Ca at 2.99 to 3.58 Å (of which 5 Ca are now 4.62 to 4.71 Å away), and lies 1.7 Å off the site. At a charge of 0, with one unpaired electron, it has 5 Ca at 2.30 to 2.35 Å, where Ge had 9 Ca at 2.99 to 3.58 Å (of which 5 Ca are now 4.68 to 4.86 Å away), and lies 1.9 Å off the site.", "Another form of this crystal is 1 meV per atom lower, so this one may be unstable to a distortion that this supercell can't hold.", "The remaining notes are on the crystal's structure and ground state.", "At its size, the gap in r²SCAN is typically 20 to 40% too narrow, by our tests, and can be under half the real one."]}, "run_times": {"this_property": ["Our DFT code, r²SCAN single point (12 atoms, 45 k-points): 9 s on 4 vCPUs (AMD EPYC).", "Our DFT code, HSE06 single point with band energies (12 atoms, 54 k-points, bands at 3 k-points): 2.9 min on 16 vCPUs (AMD EPYC).", "Our DFT code, r²SCAN single point with band energies (12 atoms, 72 k-points, bands at 4 k-points): 10 s on 4 vCPUs (AMD EPYC).", "Our DFT code, r²SCAN DFPT Γ-point phonons, permittivity and Born charges with their ground state (12 atoms, 120 k-points, further k-points of its own for the field's response): 1.8 min on 16 vCPUs (AMD EPYC).", "pydefect, finite-size charge corrections, 24 runs: 2 s each on 4 vCPUs (AMD EPYC), summing to 48 s.", "Our DFT code, HSE06 single point of the perfect supercell for the step to the valence-band top (48 atoms, 1 k-point): 23 s on 16 vCPUs (Intel Xeon).", "Our DFT code, HSE06 single point with band edges for the step to the valence-band top (12 atoms, 60 k-points): 24 s on 16 vCPUs (Intel Xeon).", "Its runs, timed or not, include those on the perfect crystal, and the semilocal search for the defect's structures."]}}